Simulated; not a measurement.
{"material": "amorphous Ga₀.₇Y₀.₃O₁.₅ on GaAs", "family": "amorphous insulators on silicon, germanium and other cubic channels", "design": {"channel": "GaAs", "host": "Ga", "guest": "Y", "share": 0.3, "nitrogen": 0}, "what": "one cell of amorphous Ga₀.₇Y₀.₃O₁.₅", "formula": "Ga32Y14O69", "method": "Quenched from the melt with the learned potential PET-MAD, which also gave the vibrations, and relaxed with its cell in r²SCAN (our DFT code). The gap with vibrations is from one snapshot, so its difference from the gap at rest is noisy. A gap is at Γ. It passes over one filled level for every 20 anions, and up to as many empty ones that are spread over fewer than ten atoms. The optical permittivity is from r²SCAN in VASP.", "check_against_measurements": {"summary": "This method failed its check, against internal photoemission from one group on 12 channels and photoemission from seven groups on silicon. Between channels, a change in the insulator's conduction edge over the channel's valence edge was 0.68 eV off (root mean square), where 0.5 was allowed and predicting no change gives 0.70. A change of insulator was 0.69 eV off for electrons, against 0.64, and 0.87 for holes, against 0.92. Without silica, both were about twice as far off as predicting no change. Against internal photoemission, the conduction edges of insulators other than silica lay 0.5 eV too low on silicon, on average, and 0.5 eV too high on germanium. Barriers for holes were 0.7 eV too high on average, and Al₂O₃'s and HfO₂'s on silicon 0.9 to 2.3 eV too high. Nine of the alloy channels weren't compared, SiGe among them. The channel's gap, which the barrier for electrons subtracts, is unchecked, as are the density, the permittivity and the bonds.", "properties": {}}, "caveats": ["By our own rule, a cell is partly crystallised if its cations' strongest Bragg peak is over half a perfect crystal's. Glassy ones have 0.15 to 0.4 of it, and some lie between.", "The hybrid's gaps of these glasses can miss those of real films by about 2 eV either way. Silica's is 9.9 eV against a measured 8.9 (Afanas'ev and Stesmans, 2000)."], "quench_ps": 14.7, "partly_crystallised": false, "density_g_cm3": 4.799, "optical_permittivity_zz": 3.363, "gap_ev": {"r2scan": 3.318, "hse06": 4.435, "dielectric_dependent_pbe0": 5.643, "dielectric_dependent_pbe0_with_vibrations": 5.4}, "cations": {"Ga": {"anions_around": 4.125, "median_bond_angstrom": 1.855}, "Y": {"anions_around": 6.571, "median_bond_angstrom": 2.31}}, "largest_force_left_ev_angstrom": 0.052, "structure_from_learned_potential": {"lattice_angstrom": [[11.681, 0.0, 0.0], [0.0, 11.681, 0.0], [0.0, 0.0, 11.681]], "sites_fractional": [["O", 0.1185, 0.7197, 0.8538], ["Ga", 0.4812, 0.057, 0.8599], ["O", 0.6495, 0.2503, 0.0431], ["O", 0.9935, 0.7739, 0.6473], ["Ga", 0.0354, 0.9302, 0.6464], ["O", 0.628, 0.157, 0.3017], ["Y", 0.7772, 0.4338, 0.742], ["Y", 0.5071, 0.9237, 0.582], ["Ga", 0.5413, 0.8049, 0.8572], ["O", 0.3286, 0.5059, 0.5336], ["O", 0.3939, 0.3982, 0.7323], ["Ga", 0.8656, 0.9875, 0.8203], ["O", 0.8287, 0.3772, 0.9122], ["Y", 0.6289, 0.9459, 0.1387], ["O", 0.2049, 0.1897, 0.6127], ["Y", 0.2176, 0.3933, 0.6824], ["Ga", 0.8359, 0.2993, 0.5199], ["Ga", 0.1491, 0.2226, 0.465], ["O", 0.7155, 0.2652, 0.6258], ["Y", 0.4578, 0.5429, 0.8495], ["O", 0.1898, 0.8748, 0.26], ["O", 0.3171, 0.9151, 0.6541], ["O", 0.2105, 0.6851, 0.0793], ["O", 0.5234, 0.6109, 0.403], ["O", 0.8999, 0.4532, 0.1448], ["Y", 0.8281, 0.1963, 0.9778], ["O", 0.7417, 0.7498, 0.5508], ["O", 0.0644, 0.1348, 0.3679], ["Ga", 0.7407, 0.8955, 0.4433], ["O", 0.7722, 0.1153, 0.8025], ["O", 0.8049, 0.398, 0.4044], ["Ga", 0.922, 0.9589, 0.0659], ["O", 0.425, 0.3776, 0.9859], ["O", 0.2145, 0.4343, 0.0716], ["O", 0.7766, 0.0217, 0.0636], ["O", 0.2893, 0.2507, 0.3876], ["O", 0.0251, 0.5155, 0.9792], ["Ga", 0.6346, 0.6641, 0.625], ["Y", 0.2554, 0.8575, 0.8348], ["O", 0.8423, 0.1501, 0.4778], ["O", 0.0078, 0.0451, 0.1719], ["Ga", 0.352, 0.3983, 0.423], ["Ga", 0.5914, 0.2679, 0.1883], ["O", 0.1262, 0.3753, 0.5039], ["Ga", 0.7846, 0.7123, 0.8595], ["Ga", 0.7699, 0.1033, 0.6352], ["Y", 0.4486, 0.1361, 0.3791], ["O", 0.9476, 0.5937, 0.4672], ["O", 0.8962, 0.8529, 0.4367], ["O", 0.619, 0.8166, 0.9924], ["O", 0.0901, 0.3289, 0.2339], ["Ga", 0.6347, 0.6771, 0.0689], ["O", 0.4028, 0.7348, 0.8546], ["O", 0.6798, 0.0006, 0.5552], ["Ga", 0.8664, 0.5032, 0.9964], ["Ga", 0.5572, 0.3097, 0.9304], ["O", 0.7673, 0.625, 0.9947], ["O", 0.5328, 0.1963, 0.8242], ["O", 0.9175, 0.382, 0.6213], ["O", 0.7754, 0.9725, 0.301], ["Ga", 0.8138, 0.3796, 0.2484], ["Ga", 0.1548, 0.6027, 0.9554], ["O", 0.2974, 0.7479, 0.4431], ["Ga", 0.0513, 0.3947, 0.0904], ["Ga", 0.8996, 0.7253, 0.5262], ["O", 0.6555, 0.5101, 0.603], ["O", 0.584, 0.864, 0.406], ["O", 0.6403, 0.691, 0.7879], ["O", 0.8731, 0.6041, 0.7823], ["Y", 0.3586, 0.5888, 0.149], ["O", 0.9619, 0.0473, 0.9337], ["Y", 0.523, 0.2904, 0.6613], ["O", 0.1212, 0.9756, 0.7683], ["Ga", 0.0137, 0.1933, 0.217], ["Ga", 0.5555, 0.7384, 0.3181], ["O", 0.4449, 0.2332, 0.2154], ["Y", 0.2773, 0.3017, 0.1943], ["O", 0.8993, 0.0039, 0.6651], ["O", 0.1113, 0.9359, 0.5079], ["O", 0.5398, 0.9372, 0.7736], ["Ga", 0.2774, 0.3756, 0.9337], ["O", 0.6622, 0.7499, 0.2053], ["Ga", 0.3495, 0.0325, 0.0851], ["Ga", 0.2532, 0.8778, 0.5154], ["O", 0.6056, 0.4167, 0.8235], ["Ga", 0.0217, 0.6558, 0.7477], ["O", 0.5096, 0.5908, 0.0379], ["Ga", 0.3022, 0.0819, 0.6708], ["O", 0.3227, 0.0605, 0.8292], ["O", 0.1886, 0.287, 0.8446], ["O", 0.8508, 0.8471, 0.8792], ["O", 0.9942, 0.8306, 0.1166], ["Ga", 0.3964, 0.643, 0.5035], ["O", 0.0927, 0.537, 0.6754], ["O", 0.8518, 0.2243, 0.2309], ["Ga", 0.3426, 0.8722, 0.2999], ["O", 0.3518, 0.4611, 0.2799], ["O", 0.4881, 0.7225, 0.6079], ["O", 0.0108, 0.2477, 0.0372], ["O", 0.4896, 0.0207, 0.0114], ["Y", 0.6236, 0.4562, 0.421], ["O", 0.2652, 0.5246, 0.8705], ["O", 0.4952, 0.3294, 0.4647], ["Ga", 0.7775, 0.1236, 0.3335], ["O", 0.2574, 0.1582, 0.0693], ["O", 0.3625, 0.9651, 0.4335], ["Ga", 0.0173, 0.4826, 0.5442], ["O", 0.4181, 0.7481, 0.2355], ["O", 0.2353, 0.9301, 0.0156], ["O", 0.4451, 0.1168, 0.5977], ["Y", 0.1402, 0.1215, 0.9229], ["O", 0.4201, 0.9914, 0.2217], ["Y", 0.0235, 0.9454, 0.3326], ["Ga", 0.1502, 0.83, 0.1115], ["O", 0.6563, 0.4049, 0.2346]]}, "structure_after_r2scan": {"lattice_angstrom": [[11.746, -0.094, 0.003], [-0.094, 11.513, -0.261], [0.003, -0.261, 11.725]], "sites_fractional": [["O", 0.1202, 0.7236, 0.8557], ["Ga", 0.4845, 0.0617, 0.8603], ["O", 0.6476, 0.2526, 0.0398], ["O", 0.99, 0.7782, 0.648], ["Ga", 0.0382, 0.9354, 0.6427], ["O", 0.6269, 0.1398, 0.2808], ["Y", 0.7785, 0.4354, 0.7475], ["Y", 0.5074, 0.9245, 0.5817], ["Ga", 0.5433, 0.8082, 0.8562], ["O", 0.3375, 0.5014, 0.5411], ["O", 0.3933, 0.3944, 0.7336], ["Ga", 0.8674, 0.9881, 0.8174], ["O", 0.8293, 0.3772, 0.9141], ["Y", 0.6315, 0.9514, 0.143], ["O", 0.2074, 0.1877, 0.6137], ["Y", 0.2172, 0.3938, 0.6881], ["Ga", 0.8331, 0.2997, 0.5201], ["Ga", 0.1516, 0.2179, 0.468], ["O", 0.7198, 0.2631, 0.6322], ["Y", 0.4547, 0.5437, 0.8503], ["O", 0.1841, 0.8753, 0.2558], ["O", 0.3165, 0.9158, 0.6493], ["O", 0.2135, 0.6843, 0.0787], ["O", 0.5228, 0.6121, 0.4016], ["O", 0.8989, 0.4571, 0.1507], ["Y", 0.8281, 0.1969, 0.9833], ["O", 0.7419, 0.7405, 0.5418], ["O", 0.0647, 0.1347, 0.3647], ["Ga", 0.742, 0.8937, 0.443], ["O", 0.7703, 0.1127, 0.8081], ["O", 0.8019, 0.3982, 0.4079], ["Ga", 0.92, 0.9526, 0.0558], ["O", 0.4243, 0.3786, 0.9853], ["O", 0.2161, 0.4305, 0.0787], ["O", 0.7775, 0.0219, 0.0659], ["O", 0.2905, 0.2458, 0.3898], ["O", 0.0261, 0.5174, 0.9883], ["Ga", 0.6363, 0.6637, 0.6259], ["Y", 0.2594, 0.8584, 0.8288], ["O", 0.8364, 0.1496, 0.47], ["O", 0.0035, 0.0411, 0.1697], ["Ga", 0.3573, 0.3953, 0.4244], ["Ga", 0.5883, 0.2636, 0.1843], ["O", 0.1278, 0.3717, 0.5104], ["Ga", 0.7845, 0.7142, 0.8658], ["Ga", 0.7699, 0.1044, 0.6428], ["Y", 0.4493, 0.1326, 0.3754], ["O", 0.9574, 0.5911, 0.4659], ["O", 0.8962, 0.8511, 0.4367], ["O", 0.6218, 0.817, 0.9913], ["O", 0.0872, 0.3333, 0.2402], ["Ga", 0.6317, 0.6782, 0.0669], ["O", 0.4045, 0.7363, 0.8511], ["O", 0.6835, 0.9956, 0.5622], ["Ga", 0.8679, 0.5053, 0.0041], ["Ga", 0.559, 0.3159, 0.9302], ["O", 0.7663, 0.6252, 0.9961], ["O", 0.5361, 0.2001, 0.8194], ["O", 0.9166, 0.3865, 0.6217], ["O", 0.7783, 0.965, 0.3002], ["Ga", 0.8139, 0.3811, 0.2519], ["Ga", 0.1526, 0.6053, 0.9522], ["O", 0.2881, 0.7344, 0.4506], ["Ga", 0.0525, 0.3995, 0.0987], ["Ga", 0.9001, 0.7234, 0.5226], ["O", 0.6526, 0.5051, 0.6068], ["O", 0.5834, 0.8693, 0.4064], ["O", 0.6446, 0.6948, 0.7869], ["O", 0.8751, 0.6077, 0.7848], ["Y", 0.3545, 0.5818, 0.1485], ["O", 0.961, 0.0504, 0.9328], ["Y", 0.5259, 0.2941, 0.6594], ["O", 0.1231, 0.977, 0.7683], ["Ga", 0.012, 0.1936, 0.215], ["Ga", 0.5499, 0.7399, 0.3176], ["O", 0.4428, 0.235, 0.2185], ["Y", 0.2727, 0.2985, 0.2009], ["O", 0.9044, 0.0119, 0.6657], ["O", 0.1115, 0.938, 0.5041], ["O", 0.5408, 0.9381, 0.7729], ["Ga", 0.2764, 0.3716, 0.9388], ["O", 0.6557, 0.7524, 0.2054], ["Ga", 0.3503, 0.0349, 0.0793], ["Ga", 0.2508, 0.8745, 0.5104], ["O", 0.6062, 0.4242, 0.8271], ["Ga", 0.0204, 0.6632, 0.7473], ["O", 0.5046, 0.593, 0.0372], ["Ga", 0.3055, 0.0839, 0.6715], ["O", 0.3267, 0.0631, 0.8287], ["O", 0.1857, 0.2846, 0.8448], ["O", 0.8542, 0.8517, 0.8855], ["O", 0.994, 0.8243, 0.1013], ["Ga", 0.3968, 0.6424, 0.5048], ["O", 0.096, 0.5423, 0.6781], ["O", 0.8505, 0.2242, 0.2271], ["Ga", 0.3364, 0.8755, 0.2902], ["O", 0.3507, 0.461, 0.285], ["O", 0.4927, 0.7253, 0.608], ["O", 0.0114, 0.2494, 0.0421], ["O", 0.491, 0.0244, 0.0097], ["Y", 0.6232, 0.4594, 0.4218], ["O", 0.2629, 0.5201, 0.8743], ["O", 0.5005, 0.3249, 0.4615], ["Ga", 0.7769, 0.121, 0.3248], ["O", 0.2576, 0.1599, 0.0664], ["O", 0.3599, 0.9605, 0.4289], ["Ga", 0.021, 0.4823, 0.5468], ["O", 0.4124, 0.7458, 0.2391], ["O", 0.2361, 0.9288, 0.0113], ["O", 0.4465, 0.1176, 0.595], ["Y", 0.1388, 0.1206, 0.9211], ["O", 0.4133, 0.9941, 0.2167], ["Y", 0.0187, 0.945, 0.3294], ["Ga", 0.1486, 0.8298, 0.1045], ["O", 0.6571, 0.4012, 0.2381]]}, "run_times": ["r²SCAN and HSE06 on the channel's crystal in our DFT code (8 atoms): 46 s on 16 vCPUs (Intel Xeon).", "melt, quench and vibrations of the glass with PET-MAD, 6 runs (115 atoms): 2,493 to 2,581 s each on 4 vCPUs (AMD EPYC).", "r²SCAN relaxation of the glass in our DFT code, 6 runs (115 atoms): 159 to 598 s each on 16 vCPUs (AMD EPYC, Intel Xeon).", "levels of the glass in our DFT code, once with HSE06 and twice with dielectric-dependent PBE0, 6 runs (115 atoms): 374 to 650 s each on 16 vCPUs (AMD EPYC).", "melt and quench of the insulator on the channel with PET-MAD, 10 runs (250 atoms): 630 to 1,805 s each on 16 vCPUs (AMD EPYC, Intel Xeon).", "r²SCAN relaxation of the stack in our DFT code, 10 runs (250 atoms): 332 to 752 s each on 16 vCPUs (AMD EPYC, Intel Xeon)."]}